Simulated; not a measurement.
{"formula": "C13H13Cl2CuN3OS", "space_group": "P-1", "property": "Bader charges", "method": {"name": "r²SCAN+rVV10, with Bader's analysis of the density", "program": "our DFT code", "known_error": "In our tests on over 100 crystals, our DFT code's and VASP's mean charges of an element differed by 0.01 e in the median, and by about 0.3 e at most, in perchlorates, where our DFT code's match a calculation with all the electrons."}, "notes": ["Sites are numbered by element in the order of the structure's list, and are given only where an element's atoms differ by 0.05 e or more.", "A Bader charge is not an oxidation state: in a salt it's usually smaller, and in an alloy it also counts how the atoms share the space.", "Our own script averages the atoms' charges, and gives any maximum of the density on a bond between two like atoms of a non-metal or metalloid to those atoms.", "The remaining notes are on the crystal's structure and ground state.", "r²SCAN binds monovalent Cu in oxides too weakly against divalent Cu and the metal, by about 0.1 eV for each Cu atom in our test against measurement. So it makes Cu₂O unstable against CuO and Cu, though the real one is stable. r²SCAN binds monovalent Cu in halides too weakly against divalent Cu and the metal, by 0.3 to 0.5 eV for each Cu atom in our tests against measurement. So it makes the real CuCl, CuBr and CuI unstable, and halides with less Cu too stable.", "Without a U, the gap in r²SCAN+rVV10 of a compound with moments on an open d shell can be several times too narrow.", "r²SCAN+rVV10 can choose the wrong magnetic order, or give one to a crystal that really has none."], "caution": "The crystal's structure or ground state is in some doubt; see the notes after the results.", "structure": {"cell": {"a": 7.715, "b": 8.958, "c": 10.367, "alpha": 91.33, "beta": 98.42, "gamma": 95.44}, "sites": [["N", "2i", 0.0983, 0.1709, 0.1019], ["N", "2i", 0.1374, 0.0008, 0.2618], ["N", "2i", 0.161, 0.7363, 0.006], ["H", "2i", 0.0559, 0.6625, 0.6611], ["H", "2i", 0.1175, 0.4698, 0.7606], ["H", "2i", 0.179, 0.1174, 0.675], ["H", "2i", 0.208, 0.5031, 0.2559], ["H", "2i", 0.2325, 0.1935, 0.1172], ["H", "2i", 0.2551, 0.3106, 0.9306], ["H", "2i", 0.2676, 0.0245, 0.2547], ["H", "2i", 0.3529, 0.761, 0.6185], ["H", "2i", 0.3662, 0.4552, 0.6586], ["H", "2i", 0.3746, 0.6407, 0.1003], ["H", "2i", 0.3837, 0.9155, 0.4267], ["H", "2i", 0.4276, 0.2681, 0.683], ["H", "2i", 0.4518, 0.6054, 0.4074], ["Cu", "2i", 0.3258, 0.855, 0.9091], ["C", "2i", 0.0127, 0.2515, 0.0036], ["C", "2i", 0.0234, 0.063, 0.1734], ["C", "2i", 0.0377, 0.413, 0.8257], ["C", "2i", 0.0635, 0.1467, 0.6125], ["C", "2i", 0.0791, 0.2354, 0.5051], ["C", "2i", 0.0704, 0.7311, 0.5779], ["C", "2i", 0.1042, 0.9067, 0.3636], ["C", "2i", 0.1159, 0.3243, 0.9195], ["C", "2i", 0.1418, 0.5726, 0.184], ["C", "2i", 0.2354, 0.6492, 0.0988], ["C", "2i", 0.2366, 0.786, 0.5534], ["C", "2i", 0.2543, 0.8726, 0.4465], ["C", "2i", 0.4173, 0.3595, 0.6155], ["O", "2i", 0.138, 0.9768, 0.8429], ["S", "2i", 0.2861, 0.2984, 0.4614], ["Cl", "2i", 0.4853, 0.6676, 0.8664], ["Cl", "2i", 0.4893, 0.9628, 0.1588]], "relaxed_in": "r²SCAN+rVV10", "starting_structure": "a measured one from the Crystallography Open Database"}, "values": {"mean_charges_e": {"N": -1.33, "H": 0.14, "Cu": 1.09, "C": 0.27, "O": -1.23, "S": 0.04, "Cl": -0.64}, "charges_of_unlike_sites_e": {"H1": 0.03, "H2": 0.08, "H3": 0.11, "H4": 0.1, "H5": 0.49, "H6": 0.12, "H7": 0.48, "H8": 0.08, "H9": 0.06, "H10": 0.12, "H11": 0.06, "H12": 0.07, "H13": 0.07, "C1": 0.99, "C2": 2.0, "C3": -0.01, "C4": 0.02, "C5": -0.17, "C6": -0.02, "C7": 0.37, "C8": 0.02, "C9": 0.0, "C10": 0.5, "C11": -0.03, "C12": -0.02, "C13": -0.15}, "mean_basin_volumes_Å3": {"N": 12.7, "H": 5.7, "Cu": 11.5, "C": 9.7, "O": 14.0, "S": 26.8, "Cl": 30.4}}, "ground_state": {"method": "r²SCAN+rVV10", "program": "our DFT code", "energy_above_hull_meV_per_atom": 222, "magnetic_order": "ferromagnetic", "kind_of_order_is_decided_in_this_method": false}, "notes_on_the_results": {"notes": ["The remaining notes are on the crystal's structure and ground state.", "The magnetic order is undecided, since the lowest states are too close to rank with confidence."]}, "run_times": {"this_property": ["Our DFT code, r²SCAN+rVV10 single point with Bader charges (68 atoms, 60 k-points, spin-polarised): 3.8 min on 16 vCPUs (Intel Xeon)."]}}